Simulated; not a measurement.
{"material": "IrO₂ on GaN(10-10)", "family": "contacts to nitride semiconductors", "design": {"semiconductor": "GaN", "face": "(10-10)", "contact": "IrO2"}, "name": "IrO₂ on GaN(10-10)", "semiconductor": "GaN", "semiconductor_face": "(10-10)", "contact": "IrO2", "contact_structure": "rutile type", "contact_space_group": "P4_2/mnm", "spin": "none, so any magnetic order is left out", "terminating_element": null, "segregated_element": null, "method": "Periodic cells of alternating semiconductor and contact, each with two interfaces and its own orientation of the contact, which takes the strain. The learned potential PET-MAD chose each cell's endings and arrangement. Our DFT code then relaxed all but the semiconductor's middle in r²SCAN (PAW, 480 eV). A barrier joins r²SCAN's Fermi level to the bulk's HSE06 band edges through the electrostatic potential in that middle, with spin–orbit coupling in the valence edge. It and the interface energy are means of the cell's two interfaces. The interface energy is against the bulk semiconductor and the strained contact, whose strain energy is the learned potential's, at the chemical potentials given, which are in the middle of any range that is left free, and against the pure element for any added atoms. That with no reservoir has each cell at the potentials that favour it least, of those that the two crystals allow. A relaxation has settled once its forces are under 0.12 eV/Å and the next step promises under 0.03 eV, or once they are under 0.35 eV/Å and two steps have gained under 0.03 eV.", "check_against_measurements": {"summary": "This method failed its comparison with measurements on such contacts. Against published electron barriers of 13 contacts on GaN and AlN, it was 1.16 eV off (root mean square), though studies of n-type and p-type layers differ by more than that among themselves. Within one study, the difference between two contacts was 1.00 eV off, which is worse than the 0.42 eV of predicting none. AlGaN₂, BN, most compounds and interface energies are unchecked. That comparison came before the search was made to favour stoichiometric faces, and a rerun of most of its cases was still worse than predicting none. The calculated gaps of GaN and AlN are 3.15 and 5.61 eV, against a measured 3.43 (Liu et al., MRS Proceedings) and 6.02 (Physical Review B 82, 075208, 2010). So these values are this method's, and aren't known to be a real contact's.", "properties": {}}, "notes": ["every interface is clean and at 0 K; the search lets the outer 3 to 4 Å of each crystal mix, which for a reactive metal can take up most or all of the contact, as that may be only 11 Å thick", "the search is short and can miss the lowest arrangement, and the barriers have no image lowering or band bending", "the k-mesh is shifted to leave out the zone's centre, so states at a band's very edge aren't sampled; a negative barrier means that the Fermi level lies in the band, and its size is rough", "VASP supplied the band edges' small steps from the k-mesh to the true extrema, and the spin–orbit shift", "in choosing the cells, any more or less N than a stoichiometric face has was priced at whichever end of the semiconductor's range of chemical potentials favours it least"], "caution": "Some of these results are doubtful; see the notes after them.", "electron_barrier_eV": 1.69, "hole_barrier_eV": 1.46, "hse06_band_gap_eV": 3.15, "interface_energy_J_per_m2": 0.4, "interface_energy_with_no_reservoir_J_per_m2": 1.38, "values_are": "means over the cells", "cells_without_a_result": 0, "barrier_standard_error_eV": 0.48, "barrier_standard_error_is": "from these cells' scatter", "chemical_potentials_against_the_elements_eV": {"Ga": -0.65, "N": -0.65, "Ir": -1.42, "O": -0.71}, "cells": [{"contact_face": "(101)", "contact_strains_percent": [6.6, -5.4], "area_angstrom2": 49.7, "formula": "Ga54Ir16N51O42", "electron_barrier_eV": 1.21, "hole_barrier_eV": 1.94, "interface_energy_J_per_m2": -0.06, "rough_electron_barriers_at_the_semiconductors_upper_and_lower_faces_from_the_field_in_its_middle_eV": [1.32, 1.1], "k_mesh": [6, 4, 1], "largest_force_eV_per_angstrom": 0.104, "relaxation_settled": true, "thickest_mixed_layer_angstrom": 1.4, "contact_atoms": 58, "contact_atoms_over_3.6_angstrom_from_the_semiconductors": 27, "structure_from_the_learned_potential": {"lattice_angstrom": [[0.0, 5.194, 0.0], [-9.565, 0.0, 0.0], [0.325, -0.921, 36.562]], "species": ["O", "O", "O", "O", "Ir", "Ir", "Ir", "Ir", "O", "O", "O", "O", "Ga", "O", "O", "O", "Ga", "O", "N", "Ga", "O", "N", "Ga", "N", "Ga", "N", "Ga", "N", "Ga", "Ga", "N", "Ga", "N", "N", "Ga", "N", "Ga", "Ga", "N", "N", "N", "N", "Ga", "Ga", "Ga", "Ga", "N", "Ga", "N", "Ga", "N", "Ga", "N", "Ga", "N", "Ga", "N", "Ga", "N", "Ga", "N", "Ga", "N", "Ga", "N", "Ga", "N", "Ga", "N", "Ga", "N", "Ga", "N", "Ga", "N", "Ga", "N", "Ga", "N", "Ga", "N", "Ga", "N", "Ga", "N", "Ga", "N", "Ga", "N", "Ga", "N", "Ga", "N", "N", "Ga", "N", "N", "Ga", "Ga", "Ga", "Ga", "N", "N", "N", "Ga", "N", "N", "Ga", "Ga", "Ga", "N", "Ga", "Ga", "N", "Ga", "N", "N", "O", "N", "N", "Ga", "Ga", "Ga", "O", "O", "O", "O", "O", "O", "O", "O", "Ir", "Ir", "Ir", "Ir", "O", "O", "O", "O", "O", "O", "O", "O", "Ir", "Ir", "Ir", "Ir", "O", "O", "O", "O", "O", "O", "O", "O", "Ir", "Ir", "Ir", "Ir", "O", "O", "O", "O"], "cartesian_positions_angstrom": [[-1.802, 0.977, -15.15], [-2.468, 3.543, -15.09], [-7.365, 3.591, -15.081], [-6.564, 0.913, -15.013], [-5.755, 2.666, -14.514], [-3.274, 5.198, -14.379], [-0.957, 2.506, -14.267], [-8.238, 5.155, -14.192], [-4.267, 1.661, -13.702], [-4.794, 4.154, -13.469], [-9.034, 1.584, -13.384], [-9.529, 3.965, -13.281], [-5.87, 0.416, -12.878], [-2.327, 5.112, -12.638], [-6.46, 2.379, -12.632], [-1.845, 2.054, -12.397], [-8.221, 2.976, -12.195], [-7.488, 4.984, -12.161], [-1.858, 0.871, -11.94], [-4.606, 2.648, -11.926], [-4.708, 0.802, -11.485], [-8.037, 3.157, -10.249], [-7.947, 5.101, -10.151], [-4.752, 3.279, -10.125], [-1.607, 5.158, -9.975], [-1.614, 3.318, -9.972], [-4.745, 5.183, -9.873], [-9.511, 0.648, -9.284], [-6.411, 2.564, -9.283], [-0.051, 2.605, -9.245], [-6.431, 0.613, -9.185], [-3.137, 2.632, -9.153], [-3.161, 0.688, -9.083], [-6.387, 3.218, -7.424], [-9.548, 5.182, -7.381], [-9.54, 3.227, -7.371], [-6.403, 5.176, -7.327], [-3.173, 5.193, -7.274], [-3.21, 3.247, -7.3], [-4.806, 0.635, -6.428], [-7.98, 0.634, -6.432], [-1.558, 0.646, -6.432], [-7.969, 2.59, -6.45], [-1.58, 2.608, -6.441], [-4.803, 2.592, -6.439], [-4.787, -0.003, -4.587], [-4.792, 3.237, -4.599], [-1.585, 0.0, -4.592], [-1.591, 3.239, -4.597], [-7.974, -0.003, -4.592], [-7.967, 3.234, -4.608], [-6.377, 2.599, -3.682], [-6.377, 0.642, -3.682], [-3.188, 2.599, -3.682], [-3.188, 0.642, -3.682], [0.0, 2.599, -3.682], [0.0, 0.642, -3.682], [-3.188, 0.002, -1.841], [-3.188, 3.239, -1.841], [0.0, 0.002, -1.841], [0.0, 3.239, -1.841], [-6.377, 0.002, -1.841], [-6.377, 3.239, -1.841], [-4.783, 2.599, -0.92], [-4.783, 0.642, -0.92], [-1.594, 2.599, -0.92], [-1.594, 0.642, -0.92], [-7.971, 2.599, -0.92], [-7.971, 0.642, -0.92], [-1.594, 0.002, 0.92], [-1.594, 3.239, 0.92], [-7.971, 0.002, 0.92], [-7.971, 3.239, 0.92], [-4.783, 0.002, 0.92], [-4.783, 3.239, 0.92], [-3.188, 2.599, 1.841], [-3.188, 0.642, 1.841], [0.0, 2.599, 1.841], [0.0, 0.642, 1.841], [-6.377, 2.599, 1.841], [-6.377, 0.642, 1.841], [0.0, 0.002, 3.682], [0.0, 3.239, 3.682], [-6.377, 0.002, 3.682], [-6.377, 3.239, 3.682], [-3.188, 0.002, 3.682], [-3.188, 3.239, 3.682], [-1.602, 2.6, 4.596], [-1.592, 0.641, 4.617], [-7.971, 2.591, 4.564], [-7.974, 0.641, 4.599], [-4.775, 2.599, 4.598], [-4.781, 0.64, 4.614], [-7.977, 3.244, 6.369], [-7.968, 5.194, 6.445], [-1.621, 3.244, 6.431], [-4.763, 3.24, 6.435], [-4.78, 5.199, 6.467], [-1.59, 5.202, 6.47], [0.003, 2.612, 7.269], [-6.389, 2.591, 7.273], [-6.389, 0.641, 7.376], [-3.177, 0.64, 7.41], [-9.549, 0.656, 7.41], [-3.195, 2.604, 7.399], [-6.412, 3.253, 9.052], [-9.56, 3.275, 9.056], [-6.36, 5.183, 9.25], [-3.191, 5.202, 9.266], [-9.536, 5.231, 9.282], [-3.194, 3.237, 9.29], [-7.97, 2.622, 9.934], [-1.538, 2.598, 10.043], [-4.78, 0.628, 10.144], [-4.874, 2.559, 10.147], [-1.594, 0.67, 10.239], [-7.897, 0.72, 10.308], [-5.702, 3.385, 11.536], [-0.708, 3.528, 11.605], [-9.057, 3.329, 11.655], [-4.855, 4.938, 11.95], [-1.558, 5.24, 12.111], [-7.783, 0.81, 12.346], [-3.209, 4.283, 12.527], [-8.334, 4.013, 12.546], [-9.547, 1.172, 12.761], [-4.571, 1.372, 12.862], [-6.439, 5.08, 13.546], [-7.008, 2.225, 13.786], [-2.066, 2.336, 13.905], [-1.418, 4.923, 13.999], [-5.45, 1.37, 14.49], [-2.939, 3.93, 14.548], [-7.777, 3.906, 14.525], [-0.622, 1.369, 14.645], [-4.559, 2.971, 15.251], [-3.878, 0.37, 15.273], [-8.616, 0.36, 15.303], [-9.29, 2.958, 15.342], [-6.259, 1.535, 16.338], [-1.432, 1.518, 16.432], [-6.955, 4.128, 16.328], [-2.23, 4.071, 16.417], [-7.785, 0.588, 17.113], [-3.026, 0.581, 17.103], [-0.61, 3.192, 17.139], [-5.407, 3.178, 17.082], [-8.629, 2.233, 17.874], [-3.844, 2.244, 17.829], [-9.322, 4.831, 17.875], [-4.592, 4.834, 17.834], [-6.264, 3.397, 18.905], [-1.442, 3.416, 18.928], [-6.968, 0.818, 18.93], [-2.16, 0.809, 18.891], [-7.821, 2.47, 19.685], [-2.994, 2.453, 19.638], [-0.618, 5.064, 19.666], [-5.415, 5.034, 19.644], [-8.661, 4.113, 20.479], [-3.866, 4.076, 20.42], [-9.353, 1.527, 20.464], [-4.588, 1.534, 20.294]]}, "structure_relaxed_in_r2scan": {"lattice_angstrom": [[0.0, 5.194, 0.0], [-9.565, 0.0, 0.0], [0.304, -0.955, 36.562]], "species": ["O", "O", "O", "O", "Ir", "Ir", "Ir", "Ir", "O", "O", "O", "O", "Ga", "O", "O", "O", "Ga", "O", "N", "Ga", "O", "N", "Ga", "N", "Ga", "N", "Ga", "N", "Ga", "Ga", "N", "Ga", "N", "N", "Ga", "N", "Ga", "Ga", "N", "N", "N", "N", "Ga", "Ga", "Ga", "Ga", "N", "Ga", "N", "Ga", "N", "Ga", "N", "Ga", "N", "Ga", "N", "Ga", "N", "Ga", "N", "Ga", "N", "Ga", "N", "Ga", "N", "Ga", "N", "Ga", "N", "Ga", "N", "Ga", "N", "Ga", "N", "Ga", "N", "Ga", "N", "Ga", "N", "Ga", "N", "Ga", "N", "Ga", "N", "Ga", "N", "Ga", "N", "N", "Ga", "N", "N", "Ga", "Ga", "Ga", "Ga", "N", "N", "N", "Ga", "N", "N", "Ga", "Ga", "Ga", "N", "Ga", "Ga", "N", "Ga", "N", "N", "O", "N", "N", "Ga", "Ga", "Ga", "O", "O", "O", "O", "O", "O", "O", "O", "Ir", "Ir", "Ir", "Ir", "O", "O", "O", "O", "O", "O", "O", "O", "Ir", "Ir", "Ir", "Ir", "O", "O", "O", "O", "O", "O", "O", "O", "Ir", "Ir", "Ir", "Ir", "O", "O", "O", "O"], "cartesian_positions_angstrom": [[-1.794, 0.977, -15.174], [-2.461, 3.534, -15.093], [-7.334, 3.608, -15.098], [-6.545, 0.915, -15.049], [-5.751, 2.661, -14.512], [-3.261, 5.197, -14.39], [-0.94, 2.495, -14.272], [-8.214, 5.143, -14.208], [-4.277, 1.651, -13.684], [-4.783, 4.151, -13.473], [-8.996, 1.568, -13.412], [-9.52, 3.967, -13.281], [-5.832, 0.418, -12.869], [-2.329, 5.096, -12.648], [-6.458, 2.374, -12.623], [-1.732, 2.018, -12.402], [-8.213, 2.99, -12.207], [-7.452, 4.964, -12.182], [-1.856, 0.843, -11.939], [-4.627, 2.669, -11.917], [-4.699, 0.82, -11.461], [-8.042, 3.17, -10.246], [-7.948, 5.109, -10.159], [-4.764, 3.288, -10.111], [-1.616, 5.168, -9.973], [-1.627, 3.328, -9.966], [-4.748, 5.19, -9.86], [-9.515, 0.656, -9.284], [-6.422, 2.572, -9.28], [-0.058, 2.613, -9.252], [-6.44, 0.624, -9.181], [-3.15, 2.64, -9.149], [-3.162, 0.696, -9.071], [-6.393, 3.226, -7.421], [-9.55, 5.185, -7.384], [-9.545, 3.232, -7.37], [-6.409, 5.182, -7.329], [-3.175, 5.198, -7.269], [-3.214, 3.253, -7.293], [-4.811, 0.64, -6.428], [-7.985, 0.638, -6.432], [-1.558, 0.651, -6.431], [-7.974, 2.593, -6.45], [-1.583, 2.611, -6.441], [-4.808, 2.597, -6.438], [-4.789, -0.002, -4.587], [-4.793, 3.238, -4.598], [-1.584, 0.001, -4.592], [-1.591, 3.241, -4.596], [-7.975, -0.003, -4.592], [-7.966, 3.235, -4.608], [-6.377, 2.599, -3.682], [-6.377, 0.642, -3.682], [-3.188, 2.599, -3.682], [-3.188, 0.642, -3.682], [0.0, 2.599, -3.682], [0.0, 0.642, -3.682], [-3.188, 0.002, -1.841], [-3.188, 3.239, -1.841], [0.0, 0.002, -1.841], [0.0, 3.239, -1.841], [-6.377, 0.002, -1.841], [-6.377, 3.239, -1.841], [-4.783, 2.599, -0.92], [-4.783, 0.642, -0.92], [-1.594, 2.599, -0.92], [-1.594, 0.642, -0.92], [-7.971, 2.599, -0.92], [-7.971, 0.642, -0.92], [-1.594, 0.002, 0.92], [-1.594, 3.239, 0.92], [-7.971, 0.002, 0.92], [-7.971, 3.239, 0.92], [-4.783, 0.002, 0.92], [-4.783, 3.239, 0.92], [-3.188, 2.599, 1.841], [-3.188, 0.642, 1.841], [0.0, 2.599, 1.841], [0.0, 0.642, 1.841], [-6.377, 2.599, 1.841], [-6.377, 0.642, 1.841], [0.0, 0.002, 3.682], [0.0, 3.239, 3.682], [-6.377, 0.002, 3.682], [-6.377, 3.239, 3.682], [-3.188, 0.002, 3.682], [-3.188, 3.239, 3.682], [-1.602, 2.599, 4.597], [-1.591, 0.641, 4.618], [-7.972, 2.592, 4.563], [-7.973, 0.642, 4.598], [-4.776, 2.598, 4.599], [-4.781, 0.64, 4.614], [-7.976, 3.245, 6.366], [-7.968, 5.192, 6.443], [-1.623, 3.242, 6.433], [-4.764, 3.239, 6.436], [-4.779, 5.196, 6.467], [-1.593, 5.198, 6.47], [0.006, 2.608, 7.265], [-6.391, 2.59, 7.274], [-6.388, 0.64, 7.372], [-3.178, 0.639, 7.41], [-9.55, 0.654, 7.407], [-3.199, 2.6, 7.4], [-6.421, 3.251, 9.05], [-9.556, 3.27, 9.05], [-6.361, 5.184, 9.246], [-3.198, 5.199, 9.27], [-9.535, 5.229, 9.275], [-3.202, 3.234, 9.286], [-7.966, 2.617, 9.948], [-1.547, 2.587, 10.029], [-4.786, 0.632, 10.143], [-4.883, 2.562, 10.153], [-1.59, 0.659, 10.233], [-7.9, 0.719, 10.304], [-5.725, 3.397, 11.531], [-0.716, 3.51, 11.593], [-9.071, 3.328, 11.656], [-4.857, 4.941, 11.967], [-1.565, 5.227, 12.115], [-7.792, 0.743, 12.337], [-3.21, 4.268, 12.497], [-8.393, 4.022, 12.576], [-9.537, 1.184, 12.743], [-4.56, 1.381, 12.858], [-6.438, 5.088, 13.543], [-6.982, 2.265, 13.8], [-2.038, 2.383, 13.892], [-1.437, 4.97, 13.997], [-5.444, 1.388, 14.493], [-2.942, 3.939, 14.562], [-7.777, 3.91, 14.541], [-0.629, 1.388, 14.64], [-4.549, 2.984, 15.275], [-3.887, 0.372, 15.294], [-8.64, 0.355, 15.316], [-9.279, 2.951, 15.38], [-6.258, 1.549, 16.334], [-1.452, 1.555, 16.43], [-6.934, 4.144, 16.335], [-2.211, 4.103, 16.428], [-7.78, 0.589, 17.106], [-3.024, 0.586, 17.104], [-0.609, 3.194, 17.15], [-5.402, 3.174, 17.084], [-8.642, 2.213, 17.887], [-3.854, 2.23, 17.838], [-9.309, 4.818, 17.884], [-4.573, 4.826, 17.828], [-6.272, 3.39, 18.895], [-1.456, 3.41, 18.932], [-6.956, 0.81, 18.914], [-2.146, 0.809, 18.888], [-7.819, 2.451, 19.684], [-3.003, 2.43, 19.645], [-0.616, 5.052, 19.663], [-5.418, 5.016, 19.63], [-8.65, 4.097, 20.471], [-3.888, 4.045, 20.411], [-9.353, 1.511, 20.472], [-4.589, 1.496, 20.292]]}}, {"contact_face": "(210)", "contact_strains_percent": [3.5, 0.9], "area_angstrom2": 66.2, "formula": "Ga69Ir26N68O57", "electron_barrier_eV": 2.17, "hole_barrier_eV": 0.99, "interface_energy_J_per_m2": 0.86, "rough_electron_barriers_at_the_semiconductors_upper_and_lower_faces_from_the_field_in_its_middle_eV": [1.99, 2.35], "k_mesh": [4, 4, 1], "largest_force_eV_per_angstrom": 0.073, "relaxation_settled": true, "thickest_mixed_layer_angstrom": 1.2, "contact_atoms": 83, "contact_atoms_over_3.6_angstrom_from_the_semiconductors": 48, "structure_from_the_learned_potential": {"lattice_angstrom": [[6.377, 0.0, 0.0], [0.0, 10.388, 0.0], [-0.594, -0.9, 37.528]], "species": ["O", "O", "O", "O", "Ir", "Ir", "O", "O", "O", "O", "Ir", "Ir", "O", "O", "O", "O", "Ir", "Ir", "O", "O", "O", "O", "Ga", "Ga", "N", "Ga", "Ga", "O", "N", "N", "N", "Ga", "N", "N", "N", "N", "Ga", "Ga", "Ga", "Ga", "Ga", "N", "Ga", "N", "Ga", "N", "N", "Ga", "N", "Ga", "N", "N", "N", "Ga", "Ga", "Ga", "Ga", "N", "Ga", "Ga", "N", "N", "N", "Ga", "N", "Ga", "N", "Ga", "N", "Ga", "N", "Ga", "N", "Ga", "N", "Ga", "N", "Ga", "N", "Ga", "N", "Ga", "N", "Ga", "N", "Ga", "N", "Ga", "N", "Ga", "N", "Ga", "N", "Ga", "N", "Ga", "N", "Ga", "N", "Ga", "N", "Ga", "N", "Ga", "N", "Ga", "N", "Ga", "N", "Ga", "N", "Ga", "N", "Ga", "N", "Ga", "N", "Ga", "N", "Ga", "N", "Ga", "N", "Ga", "N", "Ga", "N", "Ga", "Ga", "N", "N", "Ga", "Ga", "N", "N", "N", "Ga", "N", "N", "Ga", "N", "Ga", "Ga", "Ga", "N", "N", "N", "Ga", "Ga", "N", "Ga", "N", "N", "Ga", "Ga", "N", "N", "Ga", "Ga", "Ga", "O", "O", "O", "O", "Ir", "Ir", "O", "O", "O", "O", "Ir", "Ir", "O", "O", "O", "O", "Ir", "Ir", "O", "O", "O", "O", "Ir", "Ir", "O", "O", "O", "O", "Ir", "Ir", "O", "O", "O", "O", "Ir", "Ir", "O", "O", "O", "O", "Ir", "Ir", "O", "O", "O", "O", "Ir", "Ir", "O", "O", "O", "O", "Ir", "Ir", "O", "O", "O", "O", "Ir", "Ir"], "cartesian_positions_angstrom": [[3.784, 9.989, -16.199], [0.606, 9.987, -16.196], [2.196, 4.184, -15.838], [5.38, 4.221, -15.822], [2.2, 0.757, -15.783], [5.387, 0.748, -15.781], [5.368, 7.708, -15.568], [2.186, 7.647, -15.5], [3.796, 1.878, -15.285], [0.602, 1.874, -15.281], [0.605, 3.759, -14.672], [3.788, 3.761, -14.667], [0.627, 5.715, -14.22], [3.734, 5.705, -14.182], [5.396, 10.261, -13.994], [2.213, 10.317, -13.986], [5.354, 6.925, -13.8], [2.168, 6.832, -13.659], [2.208, 3.276, -13.457], [5.392, 3.267, -13.452], [0.608, 8.063, -13.262], [3.747, 8.056, -13.248], [0.618, 9.936, -13.112], [3.799, 9.929, -13.105], [5.505, 6.004, -12.276], [2.172, 2.133, -11.93], [5.361, 2.118, -11.917], [2.211, 6.082, -11.896], [0.654, 0.944, -11.798], [3.842, 0.942, -11.796], [5.827, 5.166, -11.605], [1.716, 5.218, -10.288], [1.722, 3.228, -10.274], [4.876, 3.122, -10.156], [4.766, 8.518, -10.105], [1.562, 8.516, -10.067], [1.357, 10.37, -10.034], [4.55, 10.383, -10.027], [4.876, 5.022, -9.816], [3.18, 7.831, -9.351], [6.354, 7.837, -9.305], [3.259, 5.82, -9.227], [0.11, 2.585, -9.209], [0.129, 5.831, -9.186], [3.229, 2.577, -9.204], [2.984, 0.67, -9.114], [6.197, 0.676, -9.11], [3.199, 5.218, -7.358], [0.042, 3.257, -7.37], [0.071, 5.219, -7.34], [3.212, 3.258, -7.371], [3.179, 8.407, -7.37], [6.363, 8.415, -7.353], [3.12, 10.354, -7.327], [6.312, 10.362, -7.323], [1.59, 7.808, -6.463], [4.773, 7.794, -6.466], [4.813, 5.827, -6.45], [4.803, 2.598, -6.458], [1.616, 2.591, -6.441], [1.633, 5.846, -6.413], [4.727, 0.645, -6.414], [1.543, 0.641, -6.406], [4.776, -0.005, -4.596], [4.78, 8.425, -4.595], [4.786, 5.197, -4.611], [4.787, 3.239, -4.604], [1.588, -0.006, -4.59], [1.593, 8.428, -4.591], [1.6, 5.196, -4.592], [1.598, 3.24, -4.596], [3.188, 7.792, -3.682], [3.188, 5.836, -3.682], [3.188, 2.599, -3.682], [3.188, 0.642, -3.682], [6.377, 7.792, -3.682], [6.377, 5.836, -3.682], [6.377, 2.599, -3.682], [6.377, 0.642, -3.682], [6.377, 0.002, -1.841], [6.377, 8.433, -1.841], [6.377, 5.196, -1.841], [6.377, 3.239, -1.841], [3.188, 0.002, -1.841], [3.188, 8.433, -1.841], [3.188, 5.196, -1.841], [3.188, 3.239, -1.841], [4.783, 7.792, -0.92], [4.783, 5.836, -0.92], [4.783, 2.599, -0.92], [4.783, 0.642, -0.92], [1.594, 7.792, -0.92], [1.594, 5.836, -0.92], [1.594, 2.599, -0.92], [1.594, 0.642, -0.92], [1.594, 0.002, 0.92], [1.594, 8.433, 0.92], [1.594, 5.196, 0.92], [1.594, 3.239, 0.92], [4.783, 0.002, 0.92], [4.783, 8.433, 0.92], [4.783, 5.196, 0.92], [4.783, 3.239, 0.92], [6.377, 7.792, 1.841], [6.377, 5.836, 1.841], [6.377, 2.599, 1.841], [6.377, 0.642, 1.841], [3.188, 7.792, 1.841], [3.188, 5.836, 1.841], [3.188, 2.599, 1.841], [3.188, 0.642, 1.841], [3.188, 0.002, 3.682], [3.188, 8.433, 3.682], [3.188, 5.196, 3.682], [3.188, 3.239, 3.682], [6.377, 0.002, 3.682], [6.377, 8.433, 3.682], [6.377, 5.196, 3.682], [6.377, 3.239, 3.682], [1.596, 7.802, 4.612], [1.604, 5.846, 4.564], [1.597, 2.592, 4.593], [1.594, 0.637, 4.612], [4.782, 7.802, 4.613], [4.772, 5.846, 4.565], [4.781, 2.592, 4.594], [4.782, 0.637, 4.612], [1.628, 5.206, 6.39], [4.75, 5.206, 6.391], [1.599, 3.24, 6.426], [4.779, 3.24, 6.426], [1.602, 10.393, 6.469], [4.775, 10.393, 6.469], [1.603, 8.443, 6.465], [4.776, 8.443, 6.466], [6.377, 5.884, 7.151], [6.378, 2.563, 7.314], [3.188, 5.841, 7.359], [6.377, 0.622, 7.39], [3.189, 2.608, 7.356], [3.188, 0.648, 7.407], [6.378, 7.823, 7.392], [3.19, 7.79, 7.392], [0.003, 5.186, 8.895], [6.378, 3.265, 9.118], [3.19, 3.3, 9.177], [3.19, 8.452, 9.273], [3.19, 5.24, 9.276], [6.378, 10.409, 9.282], [0.002, 8.46, 9.28], [3.19, 10.422, 9.288], [4.917, 5.852, 9.9], [1.463, 5.851, 9.901], [1.59, 2.738, 10.055], [4.791, 2.738, 10.056], [4.785, 0.8, 10.126], [1.592, 0.8, 10.126], [4.753, 7.753, 10.184], [1.628, 7.751, 10.185], [6.376, 5.97, 11.442], [0.001, 9.608, 11.71], [3.19, 9.59, 11.721], [1.571, 3.589, 11.756], [4.806, 3.59, 11.756], [4.783, 0.306, 12.072], [1.597, 0.305, 12.072], [1.392, 7.226, 12.051], [4.987, 7.227, 12.051], [3.188, 1.502, 12.444], [6.377, 1.448, 12.468], [3.19, 3.398, 12.988], [0.001, 3.31, 13.001], [0.003, 5.356, 13.301], [3.19, 5.376, 13.459], [1.596, 10.011, 13.919], [4.784, 10.011, 13.918], [1.61, 6.556, 13.907], [4.771, 6.556, 13.908], [1.604, 3.05, 14.163], [4.773, 3.051, 14.164], [3.189, 7.704, 14.364], [0.001, 7.667, 14.418], [3.191, 9.571, 15.016], [0.002, 9.568, 15.019], [3.19, 1.095, 15.565], [0.002, 1.102, 15.548], [1.6, 5.749, 15.739], [4.778, 5.748, 15.739], [1.599, 2.265, 15.949], [4.783, 2.266, 15.95], [1.596, 9.146, 16.139], [4.784, 9.145, 16.138], [3.189, 3.425, 16.353], [6.378, 3.428, 16.338], [3.189, 5.326, 16.907], [0.001, 5.327, 16.902], [3.188, 7.217, 17.494], [-0.0, 7.216, 17.495], [1.594, 1.479, 17.737], [4.787, 1.478, 17.737], [1.594, 8.37, 17.923], [4.782, 8.372, 17.922], [1.591, 4.904, 18.066], [4.787, 4.902, 18.065], [3.187, 9.538, 18.332], [6.377, 9.538, 18.332], [3.192, 1.064, 18.868], [0.003, 1.064, 18.869], [3.194, 2.959, 19.445], [0.001, 2.958, 19.448], [1.591, 7.568, 19.705], [4.784, 7.576, 19.702], [1.598, 4.106, 19.884], [4.787, 4.111, 19.885], [1.598, 0.667, 19.988], [4.786, 0.668, 19.992], [3.188, 5.261, 20.304], [6.38, 5.261, 20.307], [3.178, 7.17, 20.838], [0.01, 7.169, 20.841]]}, "structure_relaxed_in_r2scan": {"lattice_angstrom": [[6.377, 0.0, 0.0], [0.0, 10.388, 0.0], [-0.605, -0.923, 37.483]], "species": ["O", "O", "O", "O", "Ir", "Ir", "O", "O", "O", "O", "Ir", "Ir", "O", "O", "O", "O", "Ir", "Ir", "O", "O", "O", "O", "Ga", "Ga", "N", "Ga", "Ga", "O", "N", "N", "N", "Ga", "N", "N", "N", "N", "Ga", "Ga", "Ga", "Ga", "Ga", "N", "Ga", "N", "Ga", "N", "N", "Ga", "N", "Ga", "N", "N", "N", "Ga", "Ga", "Ga", "Ga", "N", "Ga", "Ga", "N", "N", "N", "Ga", "N", "Ga", "N", "Ga", "N", "Ga", "N", "Ga", "N", "Ga", "N", "Ga", "N", "Ga", "N", "Ga", "N", "Ga", "N", "Ga", "N", "Ga", "N", "Ga", "N", "Ga", "N", "Ga", "N", "Ga", "N", "Ga", "N", "Ga", "N", "Ga", "N", "Ga", "N", "Ga", "N", "Ga", "N", "Ga", "N", "Ga", "N", "Ga", "N", "Ga", "N", "Ga", "N", "Ga", "N", "Ga", "N", "Ga", "N", "Ga", "N", "Ga", "N", "Ga", "Ga", "N", "N", "Ga", "Ga", "N", "N", "N", "Ga", "N", "N", "Ga", "N", "Ga", "Ga", "Ga", "N", "N", "N", "Ga", "Ga", "N", "Ga", "N", "N", "Ga", "Ga", "N", "N", "Ga", "Ga", "Ga", "O", "O", "O", "O", "Ir", "Ir", "O", "O", "O", "O", "Ir", "Ir", "O", "O", "O", "O", "Ir", "Ir", "O", "O", "O", "O", "Ir", "Ir", "O", "O", "O", "O", "Ir", "Ir", "O", "O", "O", "O", "Ir", "Ir", "O", "O", "O", "O", "Ir", "Ir", "O", "O", "O", "O", "Ir", "Ir", "O", "O", "O", "O", "Ir", "Ir", "O", "O", "O", "O", "Ir", "Ir"], "cartesian_positions_angstrom": [[3.798, 9.983, -16.168], [0.616, 9.982, -16.165], [2.204, 4.184, -15.818], [5.39, 4.203, -15.809], [2.209, 0.747, -15.752], [5.396, 0.743, -15.754], [5.384, 7.706, -15.527], [2.198, 7.629, -15.478], [3.805, 1.877, -15.274], [0.613, 1.874, -15.272], [0.612, 3.749, -14.666], [3.796, 3.751, -14.662], [0.62, 5.688, -14.202], [3.746, 5.678, -14.166], [5.406, 10.241, -13.969], [2.223, 10.256, -13.972], [5.355, 6.885, -13.759], [2.174, 6.806, -13.654], [2.214, 3.273, -13.462], [5.4, 3.238, -13.468], [0.612, 8.029, -13.254], [3.756, 8.026, -13.243], [0.628, 9.915, -13.093], [3.812, 9.91, -13.082], [5.527, 5.935, -12.236], [2.188, 2.136, -11.906], [5.374, 2.109, -11.895], [2.211, 6.08, -11.898], [0.673, 0.942, -11.8], [3.853, 0.941, -11.795], [5.931, 5.076, -11.635], [1.722, 5.22, -10.259], [1.727, 3.238, -10.273], [4.873, 3.138, -10.166], [4.756, 8.528, -10.113], [1.556, 8.516, -10.077], [1.353, 10.383, -10.042], [4.544, 10.393, -10.026], [4.876, 5.027, -9.806], [3.176, 7.842, -9.337], [6.339, 7.848, -9.303], [3.262, 5.83, -9.222], [0.111, 2.591, -9.205], [0.123, 5.842, -9.198], [3.23, 2.581, -9.195], [2.974, 0.674, -9.116], [6.189, 0.682, -9.115], [3.2, 5.221, -7.346], [0.041, 3.263, -7.376], [0.068, 5.226, -7.336], [3.212, 3.261, -7.371], [3.175, 8.416, -7.374], [6.362, 8.423, -7.361], [3.115, 10.362, -7.322], [6.308, 10.37, -7.321], [1.587, 7.812, -6.46], [4.77, 7.8, -6.464], [4.813, 5.835, -6.451], [4.803, 2.599, -6.453], [1.614, 2.593, -6.438], [1.631, 5.851, -6.416], [4.722, 0.648, -6.416], [1.536, 0.645, -6.408], [4.775, -0.004, -4.593], [4.781, 8.428, -4.6], [4.786, 5.198, -4.606], [4.788, 3.242, -4.608], [1.587, -0.005, -4.587], [1.593, 8.431, -4.596], [1.599, 5.198, -4.589], [1.598, 3.243, -4.6], [3.188, 7.792, -3.682], [3.188, 5.836, -3.682], [3.188, 2.599, -3.682], [3.188, 0.642, -3.682], [6.377, 7.792, -3.682], [6.377, 5.836, -3.682], [6.377, 2.599, -3.682], [6.377, 0.642, -3.682], [6.377, 0.002, -1.841], [6.377, 8.433, -1.841], [6.377, 5.196, -1.841], [6.377, 3.239, -1.841], [3.188, 0.002, -1.841], [3.188, 8.433, -1.841], [3.188, 5.196, -1.841], [3.188, 3.239, -1.841], [4.783, 7.792, -0.92], [4.783, 5.836, -0.92], [4.783, 2.599, -0.92], [4.783, 0.642, -0.92], [1.594, 7.792, -0.92], [1.594, 5.836, -0.92], [1.594, 2.599, -0.92], [1.594, 0.642, -0.92], [1.594, 0.002, 0.92], [1.594, 8.433, 0.92], [1.594, 5.196, 0.92], [1.594, 3.239, 0.92], [4.783, 0.002, 0.92], [4.783, 8.433, 0.92], [4.783, 5.196, 0.92], [4.783, 3.239, 0.92], [6.377, 7.792, 1.841], [6.377, 5.836, 1.841], [6.377, 2.599, 1.841], [6.377, 0.642, 1.841], [3.188, 7.792, 1.841], [3.188, 5.836, 1.841], [3.188, 2.599, 1.841], [3.188, 0.642, 1.841], [3.188, 0.002, 3.682], [3.188, 8.433, 3.682], [3.188, 5.196, 3.682], [3.188, 3.239, 3.682], [6.377, 0.002, 3.682], [6.377, 8.433, 3.682], [6.377, 5.196, 3.682], [6.377, 3.239, 3.682], [1.595, 7.803, 4.612], [1.605, 5.848, 4.571], [1.597, 2.596, 4.591], [1.595, 0.641, 4.611], [4.782, 7.803, 4.612], [4.772, 5.848, 4.571], [4.78, 2.596, 4.591], [4.782, 0.641, 4.611], [1.627, 5.216, 6.397], [4.751, 5.216, 6.397], [1.599, 3.252, 6.426], [4.778, 3.252, 6.426], [1.602, 10.401, 6.462], [4.776, 10.401, 6.462], [1.602, 8.45, 6.468], [4.776, 8.45, 6.468], [6.377, 5.892, 7.168], [6.377, 2.578, 7.309], [3.189, 5.851, 7.374], [6.377, 0.637, 7.38], [3.189, 2.62, 7.349], [3.189, 0.661, 7.397], [6.377, 7.832, 7.395], [3.189, 7.8, 7.396], [0.0, 5.189, 8.911], [6.377, 3.272, 9.123], [3.189, 3.314, 9.179], [3.188, 8.468, 9.278], [3.189, 5.252, 9.287], [6.377, 10.434, 9.268], [0.0, 8.48, 9.287], [3.189, 10.444, 9.274], [4.921, 5.865, 9.935], [1.457, 5.865, 9.934], [1.592, 2.722, 10.044], [4.786, 2.722, 10.044], [4.784, 0.793, 10.105], [1.593, 0.793, 10.106], [4.752, 7.775, 10.188], [1.625, 7.775, 10.187], [6.377, 5.996, 11.447], [0.0, 9.578, 11.751], [3.189, 9.576, 11.753], [1.58, 3.564, 11.759], [4.798, 3.563, 11.759], [4.784, 0.296, 12.093], [1.594, 0.296, 12.092], [1.402, 7.227, 12.088], [4.972, 7.225, 12.089], [3.189, 1.466, 12.466], [6.378, 1.417, 12.479], [3.189, 3.357, 12.992], [0.001, 3.27, 12.994], [0.001, 5.317, 13.295], [3.188, 5.341, 13.465], [1.596, 9.975, 13.938], [4.784, 9.975, 13.938], [1.612, 6.511, 13.917], [4.765, 6.51, 13.918], [1.598, 3.016, 14.16], [4.78, 3.016, 14.161], [3.189, 7.656, 14.392], [0.0, 7.615, 14.432], [3.19, 9.531, 15.023], [0.002, 9.523, 15.023], [3.19, 1.062, 15.568], [0.001, 1.062, 15.561], [1.604, 5.713, 15.742], [4.775, 5.712, 15.744], [1.596, 2.234, 15.942], [4.783, 2.234, 15.943], [1.596, 9.102, 16.138], [4.784, 9.102, 16.133], [3.189, 3.398, 16.336], [6.378, 3.396, 16.332], [3.189, 5.297, 16.904], [0.001, 5.292, 16.896], [3.19, 7.184, 17.502], [-0.0, 7.184, 17.498], [1.596, 1.465, 17.726], [4.785, 1.465, 17.726], [1.594, 8.336, 17.919], [4.783, 8.339, 17.914], [1.594, 4.873, 18.051], [4.786, 4.868, 18.052], [3.19, 9.505, 18.312], [6.377, 9.505, 18.314], [3.191, 1.043, 18.845], [0.002, 1.042, 18.845], [3.191, 2.939, 19.435], [0.003, 2.938, 19.434], [1.594, 7.539, 19.699], [4.784, 7.547, 19.694], [1.596, 4.084, 19.868], [4.786, 4.086, 19.869], [1.597, 0.64, 19.963], [4.785, 0.641, 19.964], [3.191, 5.235, 20.291], [6.378, 5.236, 20.292], [3.181, 7.138, 20.83], [0.008, 7.137, 20.832]]}}], "notes_on_the_results": {"notes": ["a negative interface energy may mean that the two crystals gain by reacting, or may come from where a free chemical potential was put in its range. The barrier is that of the arrangements found, and another search could give a different one", "the search could add or remove atoms at the chemical potentials given, as if from a reservoir, and the interface energy includes what that gained; had the two crystals been their only source, with pure elements left over, the same cells would give 1.38 J/m², or less if those elements reacted in turn"]}, "run_times": ["structure search with the learned potential PET-MAD, 3 runs (163 to 220 atoms): 926 to 1,215 s each on 16 vCPUs (AMD EPYC).", "r²SCAN relaxation in our DFT code, 2 runs (163 to 220 atoms): 330 to 333 s each on 16 vCPUs (AMD EPYC).", "r²SCAN single point in our DFT code (163 atoms): 669 s on 16 vCPUs (AMD EPYC).", "r²SCAN single point in our DFT code (220 atoms): 746 s on 16 vCPUs (Intel Xeon)."]}